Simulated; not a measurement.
{"formula": "GdRh2B2C", "space_group": "I4/mmm", "property": "optical response and colour of a metal", "method": {"name": "r²SCAN", "program": "dft", "known_error": "In our tests on 21 metals, its reflectance near 633 nm missed the measured one by 4 percentage points in the median, but by 19 to 28 in copper, TiN and AuAl₂, and in an earlier test by 38 in VN."}, "notes": ["The spectrum is that of independent particles, without local fields or spin–orbit coupling. The free electrons' damping isn't calculated, but taken as 0.1 eV. The transitions between bands are smeared by 0.1 eV, and their lifetimes, which would smooth peaks and dips, are left out.", "A reflectance is a flat surface's at normal incidence, and the colour is that of its mirror reflection in daylight. They and ε are means over polarisations. The film is free-standing and has that mean ε, and the sunlight is AM1.5G. The sphere is far smaller than the wavelength, and a value for a range is a mean over photon energy.", "These are the figures of the magnetic order that is given, and can change much with that order. The plasma energy and colour can be far off if the moments are false. r²SCAN misplaces the f levels of Gd, so the transitions from or to them are unreliable.", "The lowest plasmon is taken as the first energy at which ε₁ rises through zero with an ε₂ under 2, or under 5 if that zero is sharp. The strongest peak of energy loss can lie far higher. Over 8 eV ε₁ often grazes zero, so the plasmon can be many eV wide, and another zero could have counted. Its energy hasn't been tested against measurement.", "The remaining notes are on the crystal's structure and ground state.", "r²SCAN can choose the wrong magnetic order in a metal."], "caution": "The crystal's structure or ground state is in some doubt; see the notes after the results.", "values": {"unscreened_plasma_energy_of_free_electrons_eV": 4.63, "least_unscreened_plasma_energy_over_polarisations_eV": 4.18, "polarisation_of_plasmon_and_onset": "across c", "lowest_plasmon_eV": 14.74, "interband_onset_eV": null, "reflectance_percent": {"450 nm": 52, "550 nm": 50, "633 nm": 50, "650 nm": 50}, "permittivity_at_633_nm": {"ε1": 3.3, "ε2": 18}, "interband_ε2": {"0.5 eV": 25, "0.75 eV": 24, "1 eV": 22, "1.25 eV": 23, "1.5 eV": 20, "2 eV": 18, "3 eV": 14, "5 eV": 6.4}, "colour_CIELAB": {"L*": 76, "a*": -1, "b*": -2, "C*": 2}, "sunlight_absorbed_by_an_opaque_piece_percent": 45, "daylight_through_a_10_nm_film_percent": 24, "width_of_hyperbolic_range_eV": 0.0, "absorption_of_a_small_sphere_in_water_um2_per_um3": {"400 to 700 nm": 15, "700 to 1350 nm": 6.5}, "mean_interband_ε2_from_800_to_2500_nm": 23}, "structure": {"cell": {"a": 3.79, "c": 10.323}, "sites": [["Gd", "2a", 0, 0, 0], ["Rh", "4d", 0, 0.5, 0.25], ["B", "4e", 0, 0, 0.3552], ["C", "2b", 0, 0, 0.5]], "relaxed_in": "r²SCAN", "starting_structure": "a calculated one from the Materials Project"}, "ground_state": {"method": "r²SCAN", "program": "dft", "energy_above_hull_meV_per_atom": 0, "magnetic_order": "ferromagnetic", "kind_of_order_is_decided_in_this_method": false}, "notes_on_the_results": {"notes": ["The free electrons' plasma energy is 4.63 eV (4.8 across c and 4.2 along c). The plasmon is given for light polarised across c, where the crystal conducts best. That polarisation's ε₁ first rises through zero at 1.38 eV, but with an ε₂ of 17 that is too damped to count as a plasmon. The lowest zero that is sharp, or has little loss, is the plasmon at 14.74 eV.", "For light polarised across c, the ε₂ of the transitions between bands is already over 1 at 0.3 eV, the lowest energy that is looked at, so no onset is given. A clear window, in which it stays under 1 just above the plasmon, is looked for only where the plasmon lies under 5 eV.", "At 633 nm, depending on the polarisation, it reflects 48% across c and 52% along c, a contrast of 4 points.", "The absorption of a small sphere of it in water has no strong, clear peak between 0.5 and 5 eV, but rises to 55 μm² per μm³ by 5 eV. The sphere's plasmon needs ε₁ near −3.5 and a small ε₂.", "From 3.64 eV to 5.17 eV, ε₁ is negative for one polarisation and positive for another, and that is the widest of several such stretches. But to count as hyperbolic it has to be larger in size than ε₂ in both, and no such range is 0.05 eV wide. Within that stretch it comes nearest at 4.60 eV, where ε is 2.5 + 6.5i across c and −1.9 + 5.0i along c.", "The remaining notes are on the crystal's structure and ground state.", "The magnetic order is undecided, since the lowest states are too close to rank with confidence."]}, "run_times": {"this_property": ["r²SCAN single point with independent-particle optics (6 atoms, 1,176 k-points, 47 empty bands, spin-polarised): 9.6 min on 4 vCPUs (AMD EPYC)."]}}